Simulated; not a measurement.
{"formula": "BiScO4", "space_group": "Cmmm", "property": "point defect", "of": {"defect": "O vacancy", "site": ["O", "4g", 0.3059, 0, 0]}, "method": {"name": "HSE06 supercell at one k-point, with the atoms held where r²SCAN left them after a search in PBEsol, and corrected for its size", "program": "VASP 6.6.1, with our DFT code for the band gap and the permittivities, and pydefect 0.10.1 for the correction", "known_error": "Seven anion vacancies' levels were 0.5 eV from measured ones on average."}, "caution": "Some of these results are doubtful; see the notes after them.", "structure": {"cell": {"a": 6.735, "b": 6.992, "c": 3.282}, "sites": [["Bi", "2a", 0, 0, 0], ["Sc", "2c", 0.5, 0, 0.5], ["O", "4g", 0.3059, 0, 0], ["O", "4j", 0, 0.1952, 0.5]], "relaxed_in": "r²SCAN", "starting_structure": "a calculated one from the Alexandria database"}, "values": {"host_band_gap_eV": 1.75, "stable_charges": [2, 1, 0], "further_charges_may_be_stable": true, "transition_levels": [{"charges": "+2/+1", "above_valence_band_eV": 1.24, "below_conduction_band_eV": 0.51}, {"charges": "+1/0", "above_valence_band_eV": 1.27, "below_conduction_band_eV": 0.48}]}, "ground_state": {"method": "r²SCAN", "program": "our DFT code", "energy_above_hull_meV_per_atom": 22, "magnetic_order": "none"}, "notes_on_the_results": {"notes": ["Charges from +2 to 0 were calculated, in a supercell of 72 atoms whose images lie 9.7 Å apart. There, at one mean-value k-point, away from Γ, VASP relaxed seven defect structures with PBEsol, and then, with r²SCAN, the best at each charge that the defect held. A relaxation stops, often at its first step in the second functional, once it is predicted to gain under 4 meV more in the first or 8 meV in the second, and that gain is counted. One that runs out of steps may have up to 50 meV left. The size correction (after Kumagai and Oba) uses a static permittivity of 16.5 to 17.6 by axis. Of two sites it is on the one that is lowest at a charge of +2, by 0.25 eV in PBEsol. Its other charges were started only there, and on another site its levels may differ.", "VASP then ran HSE06 on three of the defect's structures and on the perfect cell, with the atoms held. Those are the states that were stable in r²SCAN or might become so, and the hybrid hasn't tested any other charge. The valence-band top is the perfect cell's highest level, moved by r²SCAN's step from its k-point to the true top, and the gap of 1.7 eV is HSE06's by our DFT code. These values leave out spin–orbit coupling, which widens the ground state's gap by 0.04 eV.", "As the Fermi level rises through the gap, the defect's charge goes from +2 to +1, then 0. (+2/+1) lies 1.24 eV above the valence-band top and 0.51 eV below the conduction-band bottom. (+1/0) lies 1.27 eV above the valence-band top and 0.48 eV below the conduction-band bottom. No negative state was found to be stable in the gap.", "Counting from the valence-band top, the study from r²SCAN's energies, in the same gap, has (+2/+1) at 1.21 eV; (+1/0) at 1.31 eV.", "At a charge of +2, its nearest Bi (at first 2.06 Å away) moves about 0.2 Å outwards, and its 2 nearest Sc (at first 2.10 Å away) move about 0.25 Å outwards. At a charge of +1, with one unpaired electron and 88% of the atoms' spin on one Bi and four O, its nearest Bi (at first 2.06 Å away) moves about 0.05 Å outwards, and its 2 nearest Sc (at first 2.10 Å away) move about 0.25 Å outwards. At a charge of 0, its nearest Bi (at first 2.06 Å away) moves about 0.2 Å inwards, and its 2 nearest Sc (at first 2.10 Å away) move about 0.25 Å outwards.", "At a charge of +2, HSE06 leaves a force of 0.8 eV/Å, net of any in the perfect cell, on an atom, so that state might gain up to some tenths of an eV by relaxing.", "No run was made at a negative charge, since the search stops where PBEsol shows no level of the defect's own for more electrons, so such a state isn't ruled out. Not every starting structure settled in the search for a distortion that traps an electron at a charge of +2, so a lower state at a charge of +1 may have been missed.", "The charge +1 is stable by only 0.02 eV, which is within this method's error, so it may not be stable at all.", "The remaining notes are on the crystal's structure and ground state.", "At its size, the gap in r²SCAN is typically 20 to 40% too narrow, by our tests, and can be under half the real one."]}, "run_times": {"this_property": ["Our DFT code, r²SCAN single point (6 atoms, 128 k-points): 5 s on 4 vCPUs (AMD EPYC).", "Our DFT code, HSE06 single point with band energies (6 atoms, 216 k-points, bands at 1 k-point): 31 s on 16 vCPUs (AMD EPYC).", "Our DFT code, r²SCAN single point with band energies (6 atoms, 216 k-points, bands at 4 k-points): 6 s on 4 vCPUs (AMD EPYC).", "Our DFT code, r²SCAN DFPT Γ-point phonons, permittivity and Born charges with their ground state (6 atoms, 512 k-points, further k-points of its own for the field's response): 42 s on 16 vCPUs (AMD EPYC).", "pydefect, finite-size charge corrections, 9 runs: 2 to 3 s each on 4 vCPUs, summing to 20 s.", "Its runs, timed or not, include those on the perfect crystal, and the semilocal search for the defect's structures."]}}